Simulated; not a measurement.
{"formula": "Pb3Te2Cl2", "space_group": "C2/m", "property": "Bader charges", "method": {"name": "r²SCAN+rVV10, with Bader's analysis of the density", "program": "our DFT code", "known_error": "In our tests on over 100 crystals, our DFT code's and VASP's mean charges of an element differed by 0.01 e in the median, and by about 0.3 e at most, in perchlorates, where our DFT code's match a calculation with all the electrons."}, "notes": ["A Bader charge is not an oxidation state: in a salt it's usually smaller, and in an alloy it also counts how the atoms share the space.", "Our own script averages the atoms' charges, and gives any maximum of the density on a bond between two like atoms of a non-metal or metalloid to those atoms.", "The values leave out spin–orbit coupling.", "The remaining notes are on the crystal's structure and ground state.", "Without spin–orbit coupling, the gap in r²SCAN+rVV10 of a compound of Pb, Bi or Po can be far wider than the real one, as it is in PbTe and Bi₂Te₃.", "With spin–orbit coupling a gap in r²SCAN+rVV10 is usually too narrow, so it needn't be nearer the real one than the gap without."], "values": {"mean_charges_e": {"Pb": 0.96, "Te": -0.74, "Cl": -0.7}, "mean_basin_volumes_Å3": {"Pb": 26.8, "Te": 46.1, "Cl": 33.2}}, "structure": {"cell": {"a": 14.883, "b": 4.523, "c": 7.605, "beta": 106.63}, "sites": [["Pb", "2a", 0, 0, 0], ["Pb", "4i", 0.244, 0, 0.7632], ["Te", "4i", 0.3879, 0, 0.1572], ["Cl", "4i", 0.1448, 0, 0.3456]], "relaxed_in": "r²SCAN+rVV10", "starting_structure": "a calculated one from the Alexandria database"}, "ground_state": {"method": "r²SCAN+rVV10", "program": "our DFT code", "energy_above_hull_meV_per_atom": 78, "magnetic_order": "none"}, "notes_on_the_results": {"notes": ["The basins leave out 2% of the cell, where the density is under 0.001 electrons per bohr³."]}, "run_times": {"this_property": ["Our DFT code, r²SCAN+rVV10 single point with Bader charges (7 atoms, 160 k-points): 26 s on 4 vCPUs (Intel Xeon)."]}}